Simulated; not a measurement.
{"formula": "La6Ru2Pd", "space_group": "C2/m", "property": "orbital make-up of the electronic states", "method": {"name": "r²SCAN, with Löwdin's projections of the states", "program": "our DFT code", "known_error": "In our tests on 61 crystals, our DFT code and VASP agreed within 0.05 eV on a centre and 1 point on a share nine times in ten, but another choice of orbitals often changes a share by 10 to 60% of itself, and typically moves a centre by 0.1 eV, or by 0.3 for an early metal's d and 0.7 for a metal's p."}, "notes": ["Our DFT code projects the states on free atoms' orbitals, made orthogonal by Löwdin's method, and our own script averages over energy, so counts and shares are approximate.", "A shell's centre is the mean energy of the middle 80% of its filled states, over all its element's atoms, and its marks are the means around their 10% and 90% points. Its count includes its share of the bonds, so a formally empty shell has one too.", "Energies are from the Fermi level, and states are counted down to −12 eV, or −17 for La 5d. A shell may have gaps between its marks, so its centre is a mean and needn't be a level. Weight in a distant band can pull a mark far out, and the centre too.", "Densities of states are of both spins, and are converged to about 5%, except beside narrow peaks and in dips. Those at the Fermi level are averaged over about 0.1 eV, so beside a steep edge they take in its tail.", "The rest of the states lies in shells that aren't named, such as most elements' outer s, or in no orbital, as between the atoms. Most metals' empty p shells aren't projected on, so their neighbours' counts and shares take in part of that weight.", "The d shell of La is wide enough to take in part of the neighbours' states, so its weight in the filled states and at the Fermi level can be too high.", "The f shell of La is empty in the free atom, so its count is mixed in from other states, and its weight in the filled states and at the Fermi level depends much on the projection."], "values": {"filled_shells": {"La 5d": {"electrons_per_atom": 2.1, "centre_eV": -1.66, "lower_mark_eV": -3.2, "upper_mark_eV": -0.3}, "La 4f": {"electrons_per_atom": 0.2, "centre_eV": -1.86, "lower_mark_eV": -3.1, "upper_mark_eV": -0.3}, "Ru 4d": {"electrons_per_atom": 7.4, "centre_eV": -2.16, "lower_mark_eV": -2.7, "upper_mark_eV": -1.5}, "Pd 4d": {"electrons_per_atom": 9.2, "centre_eV": -3.73, "lower_mark_eV": -4.0, "upper_mark_eV": -3.3}}, "states_at_the_fermi_level_per_eV_per_atom": 0.96, "mean_states_per_eV_per_atom_in_ranges_from_the_fermi_level": {"−1.5 to 0 eV": 0.68, "−0.3 to 0 eV": 0.72, "0 to 0.3 eV": 1.16, "0 to 1.5 eV": 1.25}, "shares_at_the_fermi_level_percent": {"La 5d": 72, "La 4f": 6, "Ru 4d": 5, "Pd 4d": 1, "the rest": 16}, "states_at_the_fermi_level_per_eV_per_atom_of_its_element": {"La 5d": 1.04, "La 4f": 0.085, "Ru 4d": 0.22, "Pd 4d": 0.061}}, "structure": {"cell": {"a": 12.039, "b": 4.336, "c": 11.413, "beta": 107.8}, "sites": [["La", "4i", 0.0082, 0, 0.2603], ["La", "4i", 0.325, 0, 0.9033], ["La", "4i", 0.3324, 0, 0.4166], ["Ru", "4i", 0.3281, 0, 0.6757], ["Pd", "2a", 0, 0, 0]], "relaxed_in": "r²SCAN", "starting_structure": "a calculated one from the Alexandria database"}, "ground_state": {"method": "r²SCAN", "program": "our DFT code", "energy_above_hull_meV_per_atom": 47, "magnetic_order": "none", "kind_of_order_is_decided_in_this_method": false}, "notes_on_the_results": {"notes": ["Within 1.5 eV of the Fermi level the density of states, per eV and atom and averaged over about 0.1 eV, is highest (1.61) at the upper end of that range. Within 1.5 eV of the Fermi level it is lowest (0.53) at −0.35 eV."]}, "run_times": {"this_property": ["Our DFT code, r²SCAN single point with density of states (9 atoms, 9×9×9 k-mesh, 17×17×17 k-mesh for the density of states): 8.6 min on 16 vCPUs (AMD EPYC)."]}}